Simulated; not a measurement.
{"formula": "Sr2Pt3AuGa4", "space_group": "P-4m2", "property": "Mössbauer parameters", "of": {"nucleus": "197Au"}, "method": {"name": "r²SCAN", "program": "dft", "known_error": "Those of linear gold(I) were 11 to 38% too small, and those of square-planar gold(III) up to 1.9 mm/s off, most of all where the measured one is near zero."}, "notes": ["Spin–orbit coupling is left out, which can move the gradients at and beside Pt and Au. In our tests it moved some heavy elements' by next to nothing, and Bi's in Bi₂Se₃ by over half.", "The line was fitted to shifts from −1.47 to +2.45 mm/s, so one outside that range may be further off."], "values": {"sites": {"Au": {"isomer_shift_mm_per_s": null, "quadrupole_splitting_mm_per_s": 2.11, "Vzz_1e21_V_per_m2": 19.9, "asymmetry": 0, "Vzz_axis": "along c"}}}, "structure": {"cell": {"a": 4.476, "c": 10.086}, "sites": [["Sr", "2g", 0, 0.5, 0.2494], ["Pt", "1a", 0, 0, 0], ["Pt", "2g", 0, 0.5, 0.6243], ["Au", "1b", 0.5, 0.5, 0], ["Ga", "1c", 0.5, 0.5, 0.5], ["Ga", "1d", 0, 0, 0.5], ["Ga", "2g", 0, 0.5, 0.8729]], "relaxed_in": "r²SCAN", "starting_structure": "a calculated one from the Alexandria database"}, "ground_state": {"method": "r²SCAN", "program": "dft", "energy_above_hull_meV_per_atom": 8, "magnetic_order": "none"}, "notes_on_the_results": {"notes": ["The parameters are for atoms at rest. Velocities are for the γ ray of 77.3 keV. The splitting has the sign of eQVzz, for the ground level's tabulated quadrupole moment Q of +547 mb (Stone, IAEA, INDC(NDS)-0833, 2021).", "At Au the isomer shift comes out as +3.90 mm/s.", "By Löwdin's projections in the DFT code, Au's d orbitals hold 9.59 electrons, and dxy + dx²−y² − (dxz + dyz)/2 − dz² is −0.01, with z along the axis of Vzz. These counts move charge from anions to cations, so they compare only between sites with like neighbours, and to about 0.03 electron. A positive imbalance makes Vzz more positive, but uneven p orbitals, which aren't counted, often outweigh it.", "The isomer shift is against a source in Pt, from the density at the nucleus by a straight line that is fitted to the measured shifts of 12 sites. It misses those by nearly a fifth of their range, so the shift isn't given as a value."]}, "run_times": {"this_property": ["r²SCAN single point with electric field gradients (10 atoms, 1,960 k-points): 2.7 min on 4 vCPUs (Intel Xeon).", "r²SCAN single point with electric field gradients on a coarser k-mesh as a check (10 atoms, 968 k-points): 93 s on 4 vCPUs (Intel Xeon).", "r²SCAN single point (10 atoms, 432 k-points): 46 s on 4 vCPUs (AMD EPYC).", "Together these used 20 vCPU-minutes."]}}